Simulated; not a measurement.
{"formula": "Ba2SrNpO6", "space_group": "P2_1/c", "property": "refractive index and optical absorption", "method": {"name": "r²SCAN by independent particles, moved to HSE06's gap, without excitons, local fields, phonons or spin–orbit coupling", "program": "dft", "known_error": "We have no test on magnets, and in our tests on 54 other crystals with direct gaps over 1.2 eV, it missed the refractive index measured below the gap by 3% on average."}, "notes": ["In a magnet one shift for all transitions is crude, and those within an ion's own shell, which colour many such crystals, are missing. With Np, spin–orbit coupling could lower the edge by anything from almost nothing to about 1.2 eV, and no value from this spectrum is corrected for that. If p, d or f levels of Np form a band edge, spin–orbit coupling mixes them, which can brighten a weak or forbidden transition, though not one that parity forbids. r²SCAN misplaces the f levels of Np, so the transitions from or to them are unreliable.", "Spin–orbit coupling, which is left out, splits a partly filled f shell, and may change the gap and this spectrum markedly.", "The onsets share the error of HSE06's gap. We have no test on such magnets, and in our tests on four magnetic dioxides of actinides HSE06 missed the measured gap by 0.3 eV on average.", "The remaining notes are on the crystal's structure and ground state.", "A partly filled 5f shell has several states in r²SCAN, and a calculation can end in one that is up to 0.1 eV per atom above the lowest, with another gap and another ranking of the magnetic orders.", "The ground state's moments on neptunium are the spins alone, without the orbital moments that spin–orbit coupling brings. The real moments on neptunium, and their order, may be quite different, or they may vanish.", "r²SCAN puts the filled 5f levels of neptunium too high and the empty ones too low, so the real gap may be much wider than r²SCAN's, as it was by 1.5 to 2 eV in our tests of three dioxides.", "With spin–orbit coupling a gap in r²SCAN is usually too narrow, so it needn't be nearer the real one than the gap without.", "r²SCAN can choose the wrong magnetic order, or give one to a crystal that really has none."], "caution": "The crystal's structure or ground state is in some doubt; see the notes after the results.", "structure": {"cell": {"a": 6.234, "b": 6.271, "c": 10.76, "beta": 125.05}, "sites": [["Ba", "4e", 0.2576, 0.0324, 0.7496], ["Sr", "2a", 0, 0, 0], ["Np", "2d", 0.5, 0, 0.5], ["O", "4e", 0.1883, 0.0275, 0.2738], ["O", "4e", 0.2796, 0.6926, 0.042], ["O", "4e", 0.3606, 0.2358, 0.0502]], "relaxed_in": "r²SCAN", "starting_structure": "a calculated one from the Alexandria database"}, "values": {"refractive_index_at_long_wavelengths": 1.93, "electronic_permittivity": 3.71, "refractive_index_at_589_nm": 1.96, "refractive_index_at_589_nm_by_polarisation": {"at 46° from c": 1.96, "along b": 1.96, "at 11° from a": 1.97}, "birefringence_at_long_wavelengths": 0.015, "birefringence_at_589_nm": 0.015, "abbe_number": 38, "onset_of_direct_absorption_at_1_per_μm_eV": 5.26, "onset_above_band_gap_eV": 0.89, "onset_of_direct_absorption_at_10_per_μm_eV": 5.4, "direct_absorption_at_589_nm_per_μm": 0, "efficiency_of_an_ideal_solar_cell_0.5_μm_thick_by_direct_absorption_percent": 0.0}, "ground_state": {"method": "r²SCAN", "program": "dft", "energy_above_hull_meV_per_atom": 0, "magnetic_order": "antiferromagnetic", "kind_of_order_is_decided_in_this_method": false}, "notes_on_the_results": {"notes": ["Every transition is moved up by 2.09 eV, which makes the least direct gap 4.37 eV, as in HSE06. That is also its band gap.", "The transition across r²SCAN's least direct gap is forbidden or nearly so: its Kane energy 2|p|²/m is under 0.01 eV. The first transition at that point whose mean Kane energy is 1 eV or more lies 3.01 eV higher.", "Direct absorption that is under 1 per μm, but can still matter in a thick piece, begins at the least direct gap of 4.37 eV.", "The polarisations' onsets lie close together: their spread, from where one reaches 1 per μm to where all do, is 0.01 eV.", "Up to 11 eV, the mean ε₂, smoothed by 0.1 eV, has 5 peaks, of which the lowest in energy and the most prominent are 3.7 at 5.9 eV, 4.1 at 7.7 eV, 5.2 at 8.5 eV and 4.8 at 9.4 eV.", "The remaining notes are on the crystal's structure and ground state.", "The magnetic order is undecided, since the lowest states are too close to rank with confidence.", "The ground state's band edges weren't searched for again with spin–orbit coupling, so its gap with that may be too wide."]}, "run_times": {"this_property": ["HSE06 single point with band energies, 2 runs (40 atoms, 12 k-points, bands at 6 k-points, spin-polarised): 13 to 16 min each on 32 vCPUs (Intel Xeon).", "PBEsol+U single point, 2 runs (40 atoms, 9 k-points, spin-polarised): 29 to 38 s each on 4 vCPUs (Intel Xeon).", "PBEsol+U search for the lowest filling of the orbitals (40 atoms, 9 k-points, spin-polarised, light settings): 46 s on 4 vCPUs (Intel Xeon).", "r²SCAN single point with independent-particle optics, 2 runs (40 atoms, 54 k-points, spin-polarised): 60 s (1 k-point for the optics, 168 empty bands) and 64 min (246 empty bands, k·p interpolation between the k-points) on 16 vCPUs (AMD EPYC).", "Together these used 33 vCPU-hours."]}}